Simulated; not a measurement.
{"formula": "Ca2Ta2O7", "space_group": "Fd-3m", "property": "relaxed structure and formation energy", "method": {"name": "r²SCAN", "program": "dft", "known_error": "On oxides and halides in our tests, it missed measured formation enthalpies by 0.07 eV per atom and volumes by 1% on average. Its competing phases and elements may have used one too. Put on one zero, their energies agreed within 0.13 meV per atom in nine of ten, but about one magnetic run in fifty ended in another state."}, "notes": ["A learned potential took the relaxation's first steps, and DFT finished it. No distortion of lower symmetry was looked for, except any that an order of spins or orbitals brings, so the crystal may be unstable against one.", "The values with spin–orbit coupling rest on a further run, with no atom moved. All the others leave it out.", "The hull is built from a list of measured and predicted phases of these elements, in the same method. Most of those were relaxed by a learned potential and then loosely by DFT, which in a few left the potential's cell as it was.", "In our tests the cohesive energies of 22 transition metals missed by 0.4 eV per atom on average, and a compound carries its elements' errors in proportion.", "A label such as O1 counts that element's sites, in the structure's order.", "The formation energy is relative to fcc Ca, bcc Ta and O₂ molecules.", "A real form can lie above another if it is made at high pressure or temperature. DFT can also misrank two forms, as r²SCAN puts rutile above anatase, and hcp Co above bcc.", "The gap in r²SCAN is typically 20 to 30% too narrow, by our tests."], "values": {"formation_energy_eV_per_atom": -3.312, "energy_above_hull_meV_per_atom": 15, "cohesive_energy_eV_per_atom": 6.95, "band_gap_eV": 2.77, "gap_is_direct": true, "least_direct_gap_eV": 2.77, "density_g_per_cm3": 6.48, "volume_Å3_per_atom": 12.9, "magnetic_order": "none", "formation_energy_with_spin_orbit_eV_per_atom": -3.31, "band_gap_with_spin_orbit_eV": 2.72, "least_direct_gap_with_spin_orbit_eV": 2.72, "dimensions_of_bonding": 3, "is_polar": false, "nearest_neighbours_Å": {"Ta–O": 1.97, "Ca–O": 2.26}, "neighbours": {"Ca": "8 O (2 at 2.26 and 6 at 2.65 Å, the nearest two 180° apart)", "Ta": "6 O at 1.97 Å [TaO₆ octahedron]", "O1": "4 Ca at 2.26 Å", "O2": "2 Ta at 1.97 Å (138° apart) and 2 Ca at 2.65 Å"}, "shortest_distances_of_other_pairs_Å": {"Ca–Ca": 3.69, "Ca–Ta": 3.69, "Ta–Ta": 3.69}, "lowest_mixture_of_other_formulas": [{"formula": "Ca5Ta4O15", "space_group": "P-3c1", "share_of_atoms": 0.727, "formation_energy_eV_per_atom": -3.33, "structure_is_by_analogy": true}, {"formula": "CaTa2O6", "space_group": "Pnma", "share_of_atoms": 0.273, "formation_energy_eV_per_atom": -3.29, "structure_is_from": "the Materials Project"}], "energy_above_that_mixture_meV_per_atom": 7}, "measured": ["Measured at an unlisted temperature: a = 10.370 Å (Comptes Rendus Hebdomadaires des Seances de l'Academie des Sciences 240, 2340, 1955; COD 1001177). The relaxed volume is 1.8% larger. In the measured cell, the relaxed fractional coordinates put every atom within 0.08 Å of its measured place.", "Measured: volume 12.67 Å³/atom (diffraction)."], "structure": {"origin_choice": 2, "cell": {"a": 10.432}, "sites": [["Ca", "16c", 0, 0, 0], ["Ta", "16d", 0.5, 0.5, 0.5], ["O", "8a", 0.125, 0.125, 0.125], ["O", "48f", 0.4326, 0.125, 0.125]], "relaxed_in": "r²SCAN", "before_relaxation": {"source": "a measured one from the Crystallography Open Database", "space_group": "Fd-3m", "origin_choice": 2, "cell": {"a": 10.37}, "sites": [["Ca", "16c", 0, 0, 0], ["Ta", "16d", 0.5, 0.5, 0.5], ["O", "8a", 0.125, 0.125, 0.125], ["O", "48f", 0.425, 0.125, 0.125]]}}, "notes_on_the_results": {"notes": ["Through its 8 O, Ca shares edges with 6 Ca and 6 Ta. Through its 6 O, Ta shares edges with 6 Ca, and corners with 6 Ta (Ta–O–Ta 138°).", "The crystal lies 15 meV per atom above another structure of this formula, one built by analogy with a form of Ca₂Nb₂O₇, in space group P2_1. That structure has a formation energy of −3.328 eV per atom and 12.8 Å³ per atom, and is listed with 44 atoms in its primitive cell. On its own mesh of k-points, that structure's gap is 4.0 eV in r²SCAN.", "The relaxed crystal is itself among the listed phases, one from the Materials Project, and the Materials Project or the COD lists a sample in its space group.", "No moments survive from a start with parallel spins.", "The band gap is direct, at Γ."]}, "run_times": {"relaxation_and_ground_state": ["r²SCAN single point, 3 runs (22 atoms): from 4 s (3×3×3 k-mesh) to 7 s (5×5×5 k-mesh) on 4 vCPUs, summing to 17 s.", "r²SCAN relaxation (22 atoms, 3×3×3 k-mesh, 5 steps): 7 s on 16 vCPUs (Intel Xeon).", "r²SCAN single point with band energies, 2 runs (22 atoms, 3×3×3 k-mesh): 11 s (bands at 20 k-points) and 11 s (bands at 2 k-points) on 4 vCPUs (Intel Xeon).", "r²SCAN+SOC single point with band energies (22 atoms, 3×3×3 k-mesh, bands at 7 k-points): 23 s on 4 vCPUs (Intel Xeon Platinum 8488C).", "Together these used 6.0 vCPU-minutes."]}}